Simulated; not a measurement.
{"formula": "VOI", "space_group": "Pmmn", "property": "magnetic ground state among collinear orders", "method": {"name": "r²SCAN+U+rVV10 (U = 1 eV on V)", "program": "dft", "known_error": "On oxides and halides with a U in our tests, it told rightly whether a magnet has a net moment or is an antiferromagnet in 158 of 184, missed measured ordered moments by 0.3 μB on average, and gave an order to 10 of 11 that really have none. Its competing phases and elements may have used any of our builds. Put on one zero, their energies agreed within 0.13 meV per atom in nine of ten, but about one magnetic run in fifty ended in another state."}, "notes": ["The moments are spins alone, and a site's is that within a sphere whose radius is about 0.4 of its atom's shortest bond.", "The values with spin–orbit coupling rest on a further run, with no atom moved and the spins started along c. All the others leave it out.", "In our tests on oxides, the gap in r²SCAN with a U missed measured ones by 0.5 eV on average, and was about as often too wide as too narrow."], "caution": "Some of these results are doubtful; see the notes after them.", "values": {"magnetic_order": "antiferromagnetic", "kind_of_order_is_decided_in_this_method": true, "net_moment_μB_per_formula_unit": 0.0, "site_moments_μB": {"V": [1.54, -1.54]}, "with_spin_orbit": {"sizes_of_spin_moments_μB": {"V": 1.54}}, "without_it_on_the_same_k_points": {"sizes_of_spin_moments_μB": {"V": 1.54}}, "list_of_orders": [{"order": "spins opposed in half of the V–V pairs at 3.12 Å, half at 3.59 Å, all at 3.81 Å and half at 7.82 Å", "energy_meV_per_magnetic_atom": -10.4}, {"order": "the ground state's order (spins opposed in half of the V–V pairs at 3.12 Å, none at 3.59 Å, all at 3.81 Å and half at 7.82 Å)", "energy_meV_per_magnetic_atom": -10.3}, {"order": "spins opposed in half of the V–V pairs at 3.12 Å, all at 3.59 Å, all at 3.81 Å and half at 7.82 Å", "energy_meV_per_magnetic_atom": -9.5}, {"order": "spins opposed in 1/4 of the V–V pairs at 3.12 Å, half at 3.59 Å, half at 3.81 Å and 3/4 at 7.82 Å", "energy_meV_per_magnetic_atom": -4.9}, {"order": "parallel spins", "energy_meV_per_magnetic_atom": 0}]}, "structure": {"origin_choice": 2, "cell": {"a": 3.594, "b": 3.81, "c": 9.055}, "sites": [["V", "2a", 0.25, 0.25, 0.0931], ["O", "2b", 0.25, 0.75, 0.0355], ["I", "2b", 0.25, 0.75, 0.6797]], "relaxed_in": "r²SCAN+U+rVV10 (U = 1 eV on V)", "starting_structure": "a calculated one from the Open Quantum Materials Database"}, "ground_state": {"method": "r²SCAN+U+rVV10", "program": "dft", "energy_above_hull_meV_per_atom": 72}, "notes_on_the_results": {"notes": ["By their coarse meshes of k-points, the list's energies can be several meV off.", "Spins are opposed in half of the V–V pairs at 3.11 Å and in none at 3.59 Å. The spins form alternating (012) layers, 2.9 Å apart. The pairs that O bridges at over 140° are V–O–V at 3.81 Å (149°), all opposed.", "This is the lowest state found from ten collinear starts. The list's distances and energies, per V, are from rougher runs with fewer k-points, on the structure relaxed from parallel spins. With the two compared states relaxed and with the full k-points, this state lies 11.3 meV per V below parallel spins. The order that is lowest in the list has no final run to set against this one, so the pattern of the opposed spins is in doubt. The list leaves out further states, from +0.2 up.", "The electrons with a U may settle in several states, and this is the lowest that a search found in this cell."]}}